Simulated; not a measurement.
{"subject": "Diffusion of one Mo adatom on Al(111) with Bi in a quarter of its top layer", "series": ["Adatoms on Al(111) with Bi in a quarter of its top layer, in which the adatom changes", "Mo adatoms on Al(111), with a solute in a quarter of its top layer, in which the solute changes"], "substrate": "The cell has Al₆₀Bi₄ and one adatom, in 11.28 × 11.28 Å at 60°, and is 22.4 Å high. It was cut from the fcc crystal (a = 3.990 Å in r²SCAN+rVV10), with close-packed rows along x, and its lowest 32 atoms are held. The added element's arrangement is a chosen model, p(2×2), and wasn't compared with others, such as mixed, clustered or misfitted ones. The clean slab was relaxed in each semilocal method, also from one random shake, which found nothing lower by over 0.02 eV. No other reconstruction was tried, whatever the real face does.", "method": {"r²SCAN+rVV10": "Plane-wave PAW in the DFT code, with a cutoff of 450 eV (the middle of a smooth one), 3 × 3 k-points centred on Γ, Gaussian smearing of 0.15 eV extrapolated to zero, and a dipole correction. Spin is collinear, with a free moment. Each site and saddle is converged to 0.03 eV/Å on DFT's own forces, and each saddle's DFT curvature along its path is negative or nearly zero, unless a doubt says otherwise. Forces had an SCF tolerance of 1e-6 eV an atom, which is looser than the default. Each energy had the default, and the program's search for lower electronic states.", "PBEsol": "Converged in the same way at its own lattice constant (+0.6%), with a cutoff of 420 eV. r²SCAN+rVV10's points didn't give its barriers, so it had a search of its own, from those paths.", "RPBE": "Converged in the same way at its own lattice constant (+1.9%), with a cutoff of 420 eV. r²SCAN+rVV10's points didn't give its barriers, so it had a search of its own, from those paths.", "search": "The learned potential PET-MAD-S v1.6.0, corrected to this case's 385 r²SCAN+rVV10 points, proposed the structures. From 8 unlike places it found 5 sites and traced 31 paths between sites, and 20 exchanges with one surface atom, of which DFT followed the lowest if it came within about 0.6 eV of the hops. Every energy here is DFT's, but which sites a saddle joins, and the stability of each point in other directions, rest on that corrected potential.", "left_out": "The energies have no zero-point or thermal part, and no spin–orbit coupling. The cell is neutral, and the surface has no defects but those named."}, "known_errors": ["No measurement on a strained, capped, alloyed or partly covered metal was compared. Against 87 measured barriers on flat faces, mostly of metals, r²SCAN+rVV10's median error is 26% (0.08 eV), more often too high than too low, which misses our mark of 20%. Between cases that share an adatom or a substrate and differ by over 0.1 eV, it has the right order in 169 of 186 pairs, with a mean error of 47% of the mean difference. The measurements have errors too, and those of different laboratories sometimes differ severalfold. On the 67 that all three have, the median errors are 25% in r²SCAN+rVV10, 26% in PBEsol and 19% in RPBE.", "Against 26 measured adsorption energies of metal atoms, nearly all on metals, r²SCAN+rVV10's median error is 26% (0.53 eV; always guessing the measured median gives 15%), and it binds too strongly in 21. That misses our mark of 10%.", "A harder search from other starts, begun on another potential, was made for 24 random cases of this sort. It changed none of 31 barriers by over 0.03 eV, and 2 more had a value in only one of the searches. Rearranged structures are only met by chance, and it met one over 0.1 eV below the usual search's lowest in 1 of those cases. In one its lowest site was 1.6 eV (20%) higher.", "In 15 random cases on flat metals, two more layers with a finer k-mesh and more vacuum changed barriers by a mean of 0.01 eV (2% of their mean size) and at most 0.03 eV, and adsorption energies by a mean of 0.04 eV (1% or less of their mean size) and at most 0.14 eV. In 1 case the larger cell gave no barrier. In one more the two cells' lowest sites were unlike structures, 2.8 eV apart.", "In 11 random cases on flat metals, a wider cell changed barriers by a mean of 0.01 eV (3% of their mean size) and at most 0.07 eV, and adsorption energies by a mean of 0.04 eV (1% of their mean size) and at most 0.11 eV. In one more the two cells' lowest sites were unlike structures, 1.1 eV apart."], "meanings": "An adsorption energy is from the clean slab and the free atom, and is negative where the atom binds. A barrier for hopping is the highest saddle on the lowest route that was found from the adatom's lowest site to a copy of it, less that site's energy. A structure counts as rearranged, and not as a site, if an atom of the slab has left its place, or if the adatom lies over 2 Å below where it would touch the slab from above (by covalent radii).", "doubts": ["Some of these results are doubtful; see the notes after them."], "energies_eV": {"barrier for hopping, in the easiest direction": {"r²SCAN+rVV10": 0.367}, "adsorption energy": {"r²SCAN+rVV10": -3.881, "PBEsol": -4.746}, "energy after an exchange, from the adatom's lowest site": {"r²SCAN+rVV10": -2.686}, "adsorption energy in the rearranged structure": {"r²SCAN+rVV10": -6.838}}, "not_found": ["PBEsol has no barrier for hopping in the easiest direction, as it didn't converge on the starting site.", "RPBE has no barrier for hopping in the easiest direction, as the starts that were followed sank or reacted on the learned potential. That is no proof that DFT has no site on the surface.", "r²SCAN+rVV10 has no barrier for exchange with a surface atom, as it didn't converge on a saddle at the top of the path.", "PBEsol has no barrier for exchange with a surface atom, as it didn't converge on the starting site."], "agreement_between_methods": ["The adsorption energy spans 0.865 eV among these 2 methods, or 20% of their mean size.", "They agree on the sign of each energy that more than one of them gives."], "routes_in_r²SCAN+rVV10": {"barrier for hopping, in the easiest direction": "Routes of this height span the whole plane. On the corrected potential one of them has 5 moves, of 0.2, 2.6, 0.4, 2.6 and 0.1 Å, and advances by (-2.8, 4.9) Å. A move of under 0.3 Å is the surface's own rearrangement, such as a dimer's flip. At its highest saddle it is mostly the surface's atoms that move."}, "sites_and_saddles_in_r²SCAN+rVV10": {"lowest site": {"nearest_neighbours_A": "1 Al at 2.47, 1 Al at 2.51, 1 Al at 2.62, 1 Bi at 2.79, 2 Bi at 2.81", "height_over_the_clean_slab's_outermost_atom_A": 0.6, "most_displaced_atom_of_the_slab": "Bi, by 1.39 Å, with its neighbours 1 Mo at 2.79, 1 Al at 2.91, 1 Al at 2.97 Å", "adatom's_Hirshfeld_moment_muB": 0.55, "cell's_moment_muB": 0.56, "change_in_the_work_function_eV": -0.01, "atoms_around_the_adatom_A": "Mo 0.00 0.00 0.00; Al -1.18 -0.98 -1.94; Al 0.03 1.72 -1.82; Al 1.73 -0.78 -1.81; Bi -2.76 0.39 0.17; Bi 2.47 1.33 0.04; Bi 0.45 -2.77 -0.09"}, "saddle of the hop": {"energy_over_the_lowest_site_eV": 0.367, "nearest_neighbours_A": "1 Al at 2.46, 1 Al at 2.49, 1 Al at 2.68, 1 Bi at 2.82, 1 Bi at 2.84, 1 Bi at 2.85", "height_over_the_clean_slab's_outermost_atom_A": 0.56, "most_displaced_atom_of_the_slab": "Al, by 2.19 Å, with its neighbours 1 Mo at 2.49, 1 Al at 2.62 Å", "adatom's_Hirshfeld_moment_muB": 0.0, "change_in_the_work_function_eV": 0.01, "adatom's_rough_share_of_the_motion_along_the_path": 0.08, "atoms_around_the_adatom_A": "Mo 0.00 0.00 0.00; Al -1.15 0.58 -2.09; Al 0.97 -1.30 -1.89; Al -1.70 -1.80 -1.02; Bi -2.34 1.51 0.42; Bi 2.00 1.93 -0.60; Bi 0.44 -2.74 0.65; Al -0.56 3.05 -1.31"}, "end of the exchange": {"energy_over_the_lowest_site_eV": -2.686, "nearest_neighbours_A": "2 Al at 2.67, 2 Al at 2.68, 1 Al at 2.70, 2 Al at 2.73, 2 Al at 2.75, 1 Bi at 2.99", "height_over_the_clean_slab's_outermost_atom_A": -1.37, "most_displaced_atom_of_the_slab": "Bi, by 1.95 Å, with its neighbours 2 Al at 2.99, 1 Mo at 2.99, 2 Bi at 3.23 Å", "adatom's_Hirshfeld_moment_muB": 0.0, "change_in_the_work_function_eV": -0.13, "atoms_around_the_adatom_A": "Mo 0.00 0.00 0.00; Al 2.67 0.06 0.01; Al 1.28 -2.34 0.01; Al 0.00 1.62 -2.13; Al -1.40 -0.81 -2.13; Al 1.38 -0.80 -2.17; Al -1.36 2.36 0.20; Al -2.72 0.00 0.20; Al 1.37 2.38 0.15; Al -1.38 -2.38 0.15; Bi 1.34 -0.78 2.56; Al -2.84 1.64 -2.15; Al 2.87 1.68 -2.13; Al -0.02 -3.33 -2.13"}, "other site 1": {"energy_over_the_lowest_site_eV": 0.068, "nearest_neighbours_A": "1 Al at 2.48, 1 Al at 2.51, 1 Al at 2.62, 1 Bi at 2.80, 1 Bi at 2.81, 1 Bi at 2.82", "height_over_the_clean_slab's_outermost_atom_A": 0.6, "most_displaced_atom_of_the_slab": "Bi, by 1.40 Å, with its neighbours 1 Mo at 2.80, 1 Al at 2.91, 1 Al at 2.95, 1 Al at 2.96 Å", "adatom's_Hirshfeld_moment_muB": 0.73, "cell's_moment_muB": 0.88, "change_in_the_work_function_eV": -0.03, "atoms_around_the_adatom_A": "Mo 0.00 0.00 0.00; Al -1.45 -0.48 -1.94; Al 1.52 -0.78 -1.84; Al 0.14 1.88 -1.81; Bi -1.11 -2.56 0.14; Bi -2.21 1.74 -0.06; Bi 2.37 1.54 0.00"}, "other site 2": {"energy_over_the_lowest_site_eV": 0.103, "nearest_neighbours_A": "3 Al at 2.50, 3 Bi at 2.76", "height_over_the_clean_slab's_outermost_atom_A": 0.57, "most_displaced_atom_of_the_slab": "Bi, by 1.35 Å, with its neighbours 1 Mo at 2.76, 1 Al at 2.88, 1 Al at 2.94 Å", "adatom's_Bader_charge_e": -1.51, "adatom's_Hirshfeld_moment_muB": 0.0, "change_in_the_work_function_eV": 0.09, "atoms_around_the_adatom_A": "Mo 0.00 0.00 0.00; Al -1.67 0.61 -1.76; Al 0.30 -1.75 -1.76; Al 1.37 1.14 -1.76; Bi -1.83 -2.05 0.24; Bi 2.69 -0.56 0.24; Bi -0.86 2.61 0.24; Al 0.00 0.00 -4.05"}, "other site 3": {"energy_over_the_lowest_site_eV": 0.109, "nearest_neighbours_A": "1 Al at 2.48, 2 Al at 2.53, 1 Bi at 2.78, 1 Bi at 2.82, 1 Bi at 2.85", "height_over_the_clean_slab's_outermost_atom_A": 0.55, "most_displaced_atom_of_the_slab": "Bi, by 1.39 Å, with its neighbours 1 Mo at 2.85, 1 Al at 2.88, 1 Al at 2.92 Å", "adatom's_Bader_charge_e": -1.47, "adatom's_Hirshfeld_moment_muB": 0.24, "cell's_moment_muB": 0.28, "change_in_the_work_function_eV": 0.01, "atoms_around_the_adatom_A": "Mo 0.00 0.00 0.00; Al -1.50 0.73 -1.84; Al 0.31 -1.69 -1.85; Al 1.55 1.02 -1.73; Bi -1.58 -2.27 0.25; Bi 2.55 -1.21 0.05; Bi -0.81 2.73 0.17; Al 0.26 -0.03 -4.07"}, "rearranged structure": {"energy_over_the_lowest_site_eV": -2.956, "nearest_neighbours_A": "1 Al at 2.66, 2 Al at 2.67, 2 Al at 2.69, 1 Al at 2.77, 1 Al at 2.79, 1 Al at 2.85, 1 Al at 2.89, 1 Bi at 3.05, 1 Bi at 3.09", "height_over_the_clean_slab's_outermost_atom_A": -1.35, "most_displaced_atom_of_the_slab": "Bi, by 4.43 Å, with its neighbours 1 Al at 2.79, 1 Al at 2.86, 1 Bi at 3.01, 1 Mo at 3.05 Å", "adatom's_Hirshfeld_moment_muB": 0.0, "change_in_the_work_function_eV": 0.03, "atoms_around_the_adatom_A": "Mo 0.00 0.00 0.00; Al 1.37 -0.87 -2.11; Al -1.41 -0.82 -2.11; Al -0.01 1.60 -2.15; Al 1.48 2.24 0.17; Al -1.27 2.37 0.17; Al -2.76 0.13 0.13; Al 2.78 -0.13 0.11; Al -1.44 -2.45 0.18; Al 1.31 -2.56 0.20; Bi 1.45 -0.99 2.49; Bi -1.56 -0.94 2.49; Al 2.83 1.60 -2.17; Al -0.07 -3.33 -2.14; Al -2.86 1.67 -2.17"}}, "in_the_other_searches": {"PBEsol": {"lowest site": {"place": "an fcc hollow (above no atom of the second layer)", "nearest_neighbours_A": "3 Al at 2.52, 3 Bi at 2.79", "size_of_the_adatom's_moment_muB": 0.0}}}, "clean_surface": {"work_function_eV": {"r²SCAN+rVV10": 4.15, "PBEsol": 4.11, "RPBE": 3.92}}, "free_atom": {"moment_muB": {"r²SCAN+rVV10": 6.0, "PBEsol": 6.0, "RPBE": 6.0}}, "notes_on_the_results": {"doubts": ["The search in r²SCAN+rVV10 ended with a site or path that DFT hadn't converged and that might change a barrier.", "r²SCAN+rVV10 converged on a lower saddle than the one given, which the search's last paths don't include, so it may have missed a lower route.", "r²SCAN+rVV10 converged on a lower minimum than the one given, which the search's last paths don't include, so it may have missed a lower site.", "PBEsol converged on a lower minimum than the one given, which the search's last paths don't include, so it may have missed a lower site.", "The search met a structure in which the atom has gone beneath the surface, or displaced or reacted with its atoms, and which is 2.96 eV lower in r²SCAN+rVV10 and 2.35 eV lower in PBEsol. So any barriers are those of a metastable adatom, and the barrier to that structure, which wasn't calculated, may be lower.", "In r²SCAN+rVV10 and PBEsol a path between sites that is lower than the hop leads down into a rearranged structure, on the corrected potential. It wasn't counted as a hop, so the atom may well sink or react before it hops, and no rates are given.", "At the lowest site one of the slab's atoms has moved by 1.4 Å, so the adatom is partly embedded or the surface has buckled under it.", "At the saddle of the hop an atom far from the adatom has moved by 0.9 Å, so its energy probably depends on the cell's size.", "At the rearranged structure an atom far from the adatom has moved by 0.9 Å, so its energy probably depends on the cell's size."]}, "run_times": ["r²SCAN+rVV10 relaxation of a bulk metal in the DFT code (1 atoms): 7 s on 8 vCPUs (AMD EPYC).", "r²SCAN+rVV10 relaxation of a clean slab (64 atoms): 96 s on 16 vCPUs (AMD EPYC).", "search for sites and paths on the learned potential PET-MAD-S v1.6.0 (65 atoms): 2,261 s on 8 vCPUs (AMD EPYC).", "r²SCAN+rVV10 single points that steer the search in the DFT code, 33 runs (65 atoms): 68 to 238 s each on 16 vCPUs (AMD EPYC, AMD EPYC 9755, Intel Xeon, Intel Xeon 6975P-C).", "search for sites and paths on the learned potential PET-MAD-S v1.6.0, corrected to the DFT points so far, 31 runs (65 atoms): 365 to 5,129 s each on 8 vCPUs (AMD EPYC, Intel Xeon).", "r²SCAN+rVV10 points that settle a minimum, and its search for lower states, in the DFT code, 12 runs (65 atoms): 229 to 988 s each on 16 vCPUs (AMD EPYC, Intel Xeon).", "r²SCAN+rVV10 points that settle a saddle, and its search for lower states, in the DFT code, 17 runs (65 atoms): 120 to 957 s each on 16 vCPUs (AMD EPYC, Intel Xeon).", "search for sites and paths on the learned potential PET-MAD-S v1.6.0, corrected to the DFT points so far, 13 runs (65 atoms): 183 to 7,747 s each on 16 vCPUs (AMD EPYC, Intel Xeon).", "r²SCAN+rVV10 single point of a clean slab, with the search for lower states, in the DFT code (64 atoms): 138 s on 16 vCPUs (AMD EPYC).", "r²SCAN+rVV10 states of a free atom in the DFT code (1 atoms): 25 s on 8 vCPUs (AMD EPYC).", "PBEsol relaxation of a bulk metal in the DFT code (1 atoms): 5 s on 8 vCPUs (AMD EPYC).", "PBEsol relaxation of a clean slab, 2 runs (64 atoms): 11 to 61 s each on 16 vCPUs (AMD EPYC, Intel Xeon).", "PBEsol single point of a clean slab, with the search for lower states, in the DFT code (64 atoms): 86 s on 16 vCPUs (Intel Xeon).", "PBEsol states of a free atom in the DFT code (1 atoms): 10 s on 8 vCPUs (AMD EPYC).", "PBEsol points that settle a minimum, and its search for lower states, in the DFT code (65 atoms): 326 s on 16 vCPUs (Intel Xeon).", "PBEsol points that settle a saddle, and its search for lower states, in the DFT code (65 atoms): 163 s on 16 vCPUs (AMD EPYC).", "RPBE relaxation of a bulk metal in the DFT code (1 atoms): 6 s on 8 vCPUs (AMD EPYC).", "RPBE relaxation of a clean slab, 2 runs (64 atoms): 11 to 145 s each on 16 vCPUs (AMD EPYC, Intel Xeon).", "RPBE single point of a clean slab, with the search for lower states, in the DFT code (64 atoms): 98 s on 16 vCPUs (AMD EPYC).", "RPBE states of a free atom in the DFT code (1 atoms): 9 s on 8 vCPUs (AMD EPYC).", "RPBE points that settle a minimum, and its search for lower states, in the DFT code (65 atoms): 221 s on 16 vCPUs (Intel Xeon).", "RPBE points that settle a saddle, and its search for lower states, in the DFT code (65 atoms): 300 s on 16 vCPUs (Intel Xeon).", "r²SCAN+rVV10 single points that steer the search in the DFT code, 37 runs (65 atoms): 10 to 26 s each on one H100.", "r²SCAN+rVV10 points that settle a saddle, and its search for lower states, in the DFT code, 26 runs (65 atoms): 36 to 105 s each on one H100.", "r²SCAN+rVV10 points that settle a minimum, and its search for lower states, in the DFT code, 6 runs (65 atoms): 31 to 56 s each on one H100.", "PBEsol points that settle a minimum, and its search for lower states, in the DFT code, 9 runs (65 atoms): 25 to 50 s each on one H100.", "PBEsol points that settle a saddle, and its search for lower states, in the DFT code, 24 runs (65 atoms): 31 to 69 s each on one H100.", "PBEsol single points that steer the search in the DFT code, 17 runs (65 atoms): 9 to 22 s each on one H100.", "RPBE points that settle a minimum, and its search for lower states, in the DFT code, 11 runs (65 atoms): 25 to 55 s each on one H100.", "RPBE points that settle a saddle, and its search for lower states, in the DFT code, 13 runs (65 atoms): 22 to 58 s each on one H100.", "RPBE single points that steer the search in the DFT code, 14 runs (65 atoms): 9 to 20 s each on one H100.", "search for sites and paths on the learned potential PET-OMat-S v1.0.0, corrected to the DFT points so far, 8 runs (65 atoms): 86 to 1,473 s each on 8 vCPUs (AMD EPYC, Intel Xeon)."]}